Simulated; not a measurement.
{"formula": "Ca3SnCl8", "space_group": "R-3m", "property": "electric field gradients and quadrupole couplings", "method": {"name": "r²SCAN+rVV10", "program": "dft", "known_error": "In our tests on 74 crystals, 83 quadrupole couplings of various elements lay typically 10% from the measured ones, and within 25% four times in five, though small ones can be far off."}, "notes": ["The gradients are for atoms at rest. Vzz is the tensor's principal value of largest size. A coupling is the size of eQVzz/h, for the isotope's tabulated quadrupole moment Q (Stone, IAEA, INDC(NDS)-0833, 2021). A site's number counts its element's sites in the structure's order.", "Spin–orbit coupling is left out, which can move the gradients at and beside Sn. In our tests it moved some heavy elements' by next to nothing, and Bi's in Bi₂Se₃ by over half.", "The remaining notes are on the crystal's structure and ground state.", "The gap of a halide in r²SCAN+rVV10 is typically 25 to 35% too narrow, by our tests."], "values": {"sites": {"Ca": {"Vzz_1e21_V_per_m2": 1.64, "asymmetry": 0.13, "isotope": "43Ca", "quadrupole_coupling_size_MHz": 1.62, "highest_NQR_line_MHz": 0.347}, "Sn": {"Vzz_1e21_V_per_m2": 4.57, "asymmetry": 0.0}, "Cl1": {"Vzz_1e21_V_per_m2": -2.21, "asymmetry": 0.0, "Vzz_axis": "along c", "isotope": "35Cl", "quadrupole_coupling_size_MHz": 4.36, "highest_NQR_line_MHz": 2.18}, "Cl2": {"Vzz_1e21_V_per_m2": 3.28, "asymmetry": 0.79, "Vzz_axis": "towards a neighbouring Sn", "isotope": "35Cl", "quadrupole_coupling_size_MHz": 6.49, "highest_NQR_line_MHz": 3.56}}}, "structure": {"cell": {"a": 8.319, "c": 16.659}, "sites": [["Ca", "9d", 0.5, 0, 0.5], ["Sn", "3b", 0, 0, 0.5], ["Cl", "6c", 0, 0, 0.2492], ["Cl", "18h", 0.1615, 0.8385, 0.0835]], "relaxed_in": "r²SCAN+rVV10", "starting_structure": "a calculated one from the Alexandria database"}, "ground_state": {"method": "r²SCAN+rVV10", "program": "dft", "energy_above_hull_meV_per_atom": 41, "magnetic_order": "none"}, "notes_on_the_results": {"notes": ["By Löwdin's projections, Cl1's p orbital along the axis of Vzz holds 1.87 electrons, and the two across it 1.84 each on average; Cl2's p orbital along the axis of Vzz holds 1.78 electrons, and the two across it 1.86 each on average. These counts move charge from anions to cations, so they compare only between sites with like neighbours, and to about 0.03 electron. In our tests an imbalance of under 0.2 electron followed the gradient poorly."]}, "run_times": {"this_property": ["r²SCAN+rVV10 single point with electric field gradients (12 atoms, 5×5×5 k-mesh): 11 s on 4 vCPUs (Intel Xeon).", "r²SCAN+rVV10 single point (12 atoms, 5×5×5 k-mesh): 24 s on 4 vCPUs (Intel Xeon).", "Together these used 2.3 vCPU-minutes."]}}